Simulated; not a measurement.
{"formula": "Ga3Cl7", "space_group": "Pna2_1", "property": "surface energy and band edges", "of": {"face": "(1 1 0)", "termination": "Cl (out of 3 Cl), with GaCl2 at 2.06 Å, Cl at 2.66 Å, Cl at 3.25 Å, Cl at 3.46 Å, Cl at 3.64 Å, Ga2Cl2 at 3.83 Å, Ga at 3.98 Å, 2 Cl (out of 3 Cl) at 4.25 Å and Cl at 4.48 Å beneath it as cut"}, "method": {"name": "r²SCAN+rVV10 on a slab", "program": "dft"}, "notes": ["The cut isn't flat, but goes round some atoms.", "The cut breaks 1.3 Ga–Cl (2.86 Å) bonds per nm², for the two new faces together.", "The slab is bare and stoichiometric. A learned potential (PET-OMat) chose its cut and starting positions, from which r²SCAN+rVV10 relaxed it, with its middle held.", "The remaining notes are on the crystal's structure and ground state.", "The gap of a halide in r²SCAN+rVV10 is typically 25 to 35% too narrow, by our tests."], "caution": "Some of these results are doubtful; see the notes after them.", "values": {"surface_energy_J_per_m2": null, "ionisation_energy_eV": null, "electron_affinity_eV": null}, "structure": {"cell": {"a": 11.651, "b": 8.671, "c": 10.446}, "sites": [["Ga", "4a", 0.0956, 0.1376, 0], ["Ga", "4a", 0.1151, 0.6217, 0.1088], ["Ga", "4a", 0.1757, 0.0741, 0.345], ["Cl", "4a", 0.0011, 0.8067, 0.1621], ["Cl", "4a", 0.0177, 0.1797, 0.28], ["Cl", "4a", 0.0324, 0.4555, -0.0175], ["Cl", "4a", 0.1542, 0.8713, 0.465], ["Cl", "4a", 0.2161, 0.5235, 0.2586], ["Cl", "4a", 0.2064, 0.545, 0.6886], ["Cl", "4a", 0.2427, 0.7522, -0.022]], "relaxed_in": "r²SCAN+rVV10", "starting_structure": "a measured one from the Crystallography Open Database", "slab": {"atoms": 80, "thickness_A": 13.9, "surface_cell": {"a": 10.45, "b": 14.52, "gamma": 90.0}}}, "ground_state": {"method": "r²SCAN+rVV10", "program": "dft", "energy_above_hull_meV_per_atom": 14, "magnetic_order": "none"}, "notes_on_the_results": {"notes": ["More than 3.5 Å below the face, neighbouring atoms move 0.5 Å against each other as the slab relaxes, so it may no longer be a piece of this crystal. So its figures are unreliable, and none is given as a value.", "The remaining notes are on the crystal's structure and ground state.", "The crystal's relaxation moved far from the starting structure.", "Its volume ends 5% smaller than in the measured structure from which it began, which is beyond the usual error."], "on_the_method": {"known_error": "None applies, since it gives no value."}}, "run_times": {"this_property": ["The learned potential PET-OMat, first guess at the structure, which DFT may not use (40 atoms): 12 s on 4 vCPUs (Intel Xeon).", "The learned potential PET-OMat, screening and relaxations of candidate slabs, 4 runs (at most 128 atoms): from 2.1 min (1 face) to 11 min (13 faces) on 16 vCPUs (AMD EPYC), summing to 20 min.", "r²SCAN+rVV10 relaxation in a fixed cell, 7 runs (4 k-points, cell with vacuum): from 15 s (40 atoms, 6 steps) to 5.5 min (120 atoms, 9 steps) on 16 vCPUs, summing to 18 min.", "r²SCAN+rVV10 single point, 14 runs: from 17 s (40 atoms, 16 k-points) to 2.0 min (80 atoms, 6 k-points, cell with vacuum) on 16 vCPUs, summing to 11 min.", "r²SCAN+rVV10 single point with band energies, 4 runs: from 11 s (40 atoms, 8 k-points, bands at 1 k-point) to 7.8 min (120 atoms, 4 k-points, bands at 14 k-points, cell with vacuum) on 16 vCPUs (Intel Xeon), summing to 17 min.", "HSE06 single point with band energies (40 atoms, 4 k-points, bands at 1 k-point): 26 s on 32 vCPUs (Intel Xeon).", "HSE06 single point (40 atoms, 4 k-points, cell with vacuum): 1.8 min on 16 vCPUs (Intel Xeon).", "Together these used 18 vCPU-hours.", "These runs were for 6 cuts of its faces together."]}}